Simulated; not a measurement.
{"material": "Cu₃Au(111) on HfC(001) (rock salt structure)", "family": "metal films on conducting carbides and nitrides", "design": {"metal": "Cu3Au(111)", "substrate": "HfC(001)"}, "interface": "Cu₃Au(111) on HfC(001) (rock salt structure)", "metal_structure": "L1₂", "model": "A clean film on a clean face, at 0 K. It is strained to a common cell with at least six of its atoms to a layer, and never to a smaller one or a multiple of that, even where the two lattices match, so it usually meets the face at many different sites. The work of adhesion is the work to part them, or twice the metal's surface energy if that is less. The contact angle follows from it by the Young–Dupré equation.", "method": "r²SCAN+rVV10 with PAW at 450 eV, in the DFT code. The learned potential PET-MAD searched for the face's reconstruction and the film's placing, and DFT relaxed the lowest that it found, with the ceramic's lower half held and the film's outer layers rigid. There is no dipole correction. Each material's crystal and surface energy, and an insulator's band edges, were calculated once beforehand, and aren't among this design's timed runs.", "check_against_measurements": {"summary": "The work of adhesion was compared with published wetting, mostly read at second hand (Samsonov 1980, Xiao 1996, Nicholas 1998, Frage 2002, and others). Nearly all is of liquid drops, whose works were divided by 0.78, the median ratio of the liquids' measured tensions to the calculated surface energies. Only six pairs on these crystals were scored, too few for a verdict. Changes between Ag, Cu, Co and Ni on TiN were 0.89 J/m² off, against 1.68 for predicting none. The one change of substrate was 2.7 J/m² off, against a single doubtful angle for Co on ZrN, so the least change is supported only for a change of metal. On TiN and TiC, Ag, Cu, Co and Sn came out 0.5 to 1.2 J/m² too high. Pairs that reacted in the laboratory or were disputed were left out, though some are allowed here, such as Co on TiC. The angle was not scored, and the height is unchecked. Those six are all on the rock salt structure. Two that were found later, Cu on Mo₂C and Ag on Ti₂SnC, were missed by 0.1 and 0.2 J/m². The second was calculated to wet fully, so its value is just twice silver's surface energy. The other structures are unchecked, as are films of Sb, Bi and compounds.", "properties": {"work of adhesion": {"bar": "missed, with an error in a change of 1.30 J/m² where at most 0.45 was allowed, on 4 independent changes where 8 were needed", "least_change_taken_as_resolved": "1.5 J/m²"}}}, "known_limit": "The work to part is the strained film's, while the metal's surface energy is the unstrained one. The contact angle, the cap on the work of adhesion and any interface energy therefore mix the two, and may be biased where the strain changes the film's area by over 5%, as it does in this cell. The size of that bias wasn't calculated.", "warnings": ["The film is perfectly ordered, and none of its elements is let gather at a face. Its contact angle is only formal."], "work_of_adhesion_J_per_m2": 2.39, "work_to_part_J_per_m2": 2.39, "work_to_part_before_sides_relax_J_per_m2": 3.04, "work_to_part_by_PET_MAD_J_per_m2": 1.79, "given_back_as_sides_relax_J_per_m2": {"film": 0.62, "ceramic": 0.03}, "contact_angle_degrees": 62, "metal_surface_energy_J_per_m2": 1.63, "ceramic_surface_energy_mean_of_both_faces_J_per_m2": 2.18, "first_layer_above_highest_ceramic_atom_angstrom": 2.27, "first_layer_to_nearest_ceramic_atom": {"Au–C": {"least_angstrom": 2.22, "mean_angstrom": 2.66, "film_atoms": 5, "film_atoms_near_the_least": 3, "near_means_within_angstrom": 0.35}, "Au–Hf": {"least_angstrom": 2.73, "mean_angstrom": 2.87, "film_atoms": 5, "film_atoms_near_the_least": 4, "near_means_within_angstrom": 0.35}, "Cu–C": {"least_angstrom": 1.97, "mean_angstrom": 2.54, "film_atoms": 15, "film_atoms_near_the_least": 9, "near_means_within_angstrom": 0.35}, "Cu–Hf": {"least_angstrom": 2.72, "mean_angstrom": 2.82, "film_atoms": 15, "film_atoms_near_the_least": 15, "near_means_within_angstrom": 0.35}}, "in_the_top_angstrom_of_a_cell_of_the_bare_face": "1 C and 1 Hf", "area_angstrom2": 128.6, "film_principal_strains": [0.0573, 0.0174], "angle_as_laid_between_film_shortest_in_plane_bond_and_face_shortest_repeat_degrees": 14.0, "k_mesh": [3, 2, 1], "crystals": ["Cu₃Au is indexed in Pm-3m, with a = 3.716 Å, as DFT relaxed it. It started from the Crystallography Open Database's entry 9013496, which PET-MAD relaxed first."], "structure_relaxed_by_PET_MAD": {"cell_angstrom": [[6.548, 6.548, 0.0], [-13.096, 6.548, 0.0], [0.0, 0.0, 26.657]], "elements": ["C", "C", "C", "C", "C", "C", "C", "C", "C", "C", "C", "C", "Hf", "Hf", "Hf", "Hf", "Hf", "Hf", "Hf", "Hf", "Hf", "Hf", "Hf", "Hf", "C", "C", "C", "C", "C", "C", "C", "C", "C", "C", "C", "C", "Hf", "Hf", "Hf", "Hf", "Hf", "Hf", "Hf", "Hf", "Hf", "Hf", "Hf", "Hf", "C", "C", "C", "C", "C", "C", "C", "C", "C", "C", "C", "C", "Hf", "Hf", "Hf", "Hf", "Hf", "Hf", "Hf", "Hf", "Hf", "Hf", "Hf", "Hf", "C", "C", "C", "C", "C", "C", "C", "C", "C", "C", "C", "C", "Hf", "Hf", "Hf", "Hf", "Hf", "Hf", "Hf", "Hf", "Hf", "Hf", "Hf", "Hf", "Cu", "Cu", "Cu", "Cu", "Cu", "Cu", "Cu", "Cu", "Cu", "Cu", "Cu", "Cu", "Cu", "Cu", "Cu", "Au", "Au", "Au", "Au", "Au", "Cu", "Cu", "Cu", "Cu", "Cu", "Cu", "Cu", "Cu", "Cu", "Cu", "Cu", "Cu", "Cu", "Cu", "Cu", "Au", "Au", "Au", "Au", "Au", "Cu", "Cu", "Cu", "Cu", "Cu", "Cu", "Cu", "Cu", "Cu", "Cu", "Cu", "Cu", "Cu", "Cu", "Cu", "Au", "Au", "Au", "Au", "Au", "Cu", "Cu", "Cu", "Cu", "Cu", "Cu", "Cu", "Cu", "Cu", "Cu", "Cu", "Cu", "Cu", "Cu", "Cu", "Au", "Au", "Au", "Au", "Au"], "positions_angstrom": [[-8.185, 8.185, 5.5], [-4.911, 4.911, 5.5], [-4.911, 8.185, 5.5], [-4.911, 11.459, 5.5], [-1.637, 4.911, 5.5], [-1.637, 8.185, 5.5], [-8.185, 4.911, 5.5], [-11.459, 8.185, 5.5], [1.637, 4.911, 5.5], [1.637, 8.185, 5.5], [-8.185, 11.459, 5.5], [-1.637, 1.636, 5.5], [-9.822, 6.548, 5.581], [-6.548, 3.274, 5.581], [-6.548, 6.548, 5.581], [-6.548, 9.822, 5.581], [-3.274, 3.274, 5.581], [-3.274, 6.548, 5.581], [-3.274, 9.822, 5.581], [0.0, 0.0, 5.581], [-0.0, 3.274, 5.581], [-0.0, 6.548, 5.581], [3.274, 3.274, 5.581], [3.274, 6.548, 5.581], [-9.822, 6.548, 7.819], [-6.548, 3.274, 7.819], [-6.548, 6.548, 7.819], [-6.548, 9.822, 7.819], [-3.274, 3.274, 7.819], [-3.274, 6.548, 7.819], [-3.274, 9.822, 7.819], [0.0, 0.0, 7.819], [-0.0, 3.274, 7.819], [-0.0, 6.548, 7.819], [3.274, 3.274, 7.819], [3.274, 6.548, 7.819], [-8.185, 8.185, 7.819], [-4.911, 4.911, 7.819], [-4.911, 8.185, 7.819], [-4.911, 11.459, 7.819], [-1.637, 4.911, 7.819], [-1.637, 8.185, 7.819], [-8.185, 4.911, 7.819], [1.637, 1.637, 7.819], [1.637, 4.911, 7.819], [1.637, 8.185, 7.819], [4.911, 4.911, 7.819], [-1.637, 1.637, 7.819], [-8.183, 8.186, 10.126], [-4.916, 4.913, 10.159], [-4.908, 8.18, 10.148], [-4.911, 11.458, 10.147], [-1.639, 4.908, 10.126], [-1.641, 8.182, 10.166], [-8.18, 4.908, 10.155], [1.636, 1.64, 10.155], [1.641, 4.905, 10.159], [1.636, 8.182, 10.127], [4.908, 4.912, 10.148], [-1.638, 1.631, 10.166], [-9.823, 6.548, 10.11], [-6.551, 3.274, 10.117], [-6.544, 6.544, 10.118], [-6.542, 9.828, 10.114], [-3.272, 3.275, 10.118], [-3.274, 6.551, 10.122], [-3.265, 9.822, 10.129], [0.001, 0.008, 10.129], [0.0, 3.27, 10.118], [0.0, 6.55, 10.118], [3.271, 3.277, 10.118], [3.278, 6.548, 10.123], [-9.822, 6.548, 12.375], [-6.547, 3.265, 12.444], [-6.57, 6.564, 12.475], [-6.539, 9.83, 12.43], [-3.283, 3.273, 12.409], [-3.264, 6.527, 12.488], [-3.277, 9.839, 12.438], [0.017, -0.003, 12.438], [-0.01, 3.275, 12.442], [-0.0, 6.538, 12.408], [3.29, 3.253, 12.476], [3.252, 6.559, 12.487], [-8.184, 8.184, 12.316], [-4.908, 4.903, 12.388], [-4.924, 8.201, 12.374], [-4.903, 11.465, 12.359], [-1.636, 4.913, 12.328], [-1.626, 8.178, 12.411], [-8.182, 4.926, 12.393], [-11.443, 8.188, 12.392], [1.629, 4.914, 12.388], [1.641, 8.185, 12.328], [-8.168, 11.445, 12.375], [-1.643, 1.648, 12.411], [1.204, 11.775, 15.081], [-13.082, 13.051, 14.43], [-9.441, 9.389, 14.477], [-3.338, 10.066, 14.398], [-8.306, 14.478, 15.198], [-6.982, 6.926, 14.478], [-1.894, 8.079, 15.192], [-11.144, 11.023, 15.082], [-6.304, 13.032, 14.398], [-9.869, 16.392, 14.43], [-1.248, 11.253, 15.137], [-2.962, 5.989, 14.482], [-5.114, 15.121, 15.138], [-6.637, 9.738, 14.435], [-10.386, 13.401, 14.479], [-4.625, 7.886, 15.089], [0.412, 9.292, 14.67], [-8.483, 11.747, 15.089], [-3.297, 13.07, 14.614], [-13.628, 10.231, 14.671], [-3.178, 7.283, 17.071], [-10.81, 15.197, 16.564], [-6.94, 11.218, 16.939], [-1.918, 12.679, 16.937], [-12.385, 10.05, 17.02], [-5.151, 9.432, 16.937], [0.228, 10.533, 17.02], [-9.086, 13.187, 17.075], [-10.237, 7.903, 16.938], [-14.268, 12.102, 16.565], [-5.86, 6.717, 16.983], [-0.311, 8.09, 16.971], [-9.65, 10.505, 16.981], [-4.408, 11.966, 16.781], [-8.278, 16.061, 16.973], [-2.545, 9.966, 16.914], [-3.671, 4.696, 16.859], [-6.406, 13.826, 16.912], [-7.702, 8.664, 16.637], [-11.674, 12.699, 16.856], [-6.202, 8.204, 19.012], [-0.963, 9.514, 19.012], [-10.13, 12.133, 19.012], [-4.892, 13.443, 19.012], [-15.369, 10.824, 19.012], [-4.237, 6.24, 19.012], [-12.095, 14.098, 19.012], [-8.166, 10.169, 19.012], [-2.927, 11.478, 19.012], [-6.856, 15.407, 19.012], [-3.582, 8.859, 19.012], [1.656, 10.169, 19.012], [-7.511, 12.788, 19.012], [-8.821, 7.549, 19.012], [-12.75, 11.478, 19.012], [-0.308, 12.133, 19.012], [-1.618, 6.895, 19.012], [-10.785, 9.514, 19.012], [-5.547, 10.824, 19.012], [-9.476, 14.752, 19.012], [1.22, 11.697, 21.157], [-13.186, 13.006, 21.157], [-9.257, 9.077, 21.157], [-4.019, 10.387, 21.157], [-7.948, 14.316, 21.157], [-7.293, 7.113, 21.157], [-2.054, 8.422, 21.157], [-11.222, 11.042, 21.157], [-5.983, 12.351, 21.157], [-9.912, 16.28, 21.157], [-1.4, 11.042, 21.157], [-2.709, 5.803, 21.157], [-5.328, 14.971, 21.157], [-6.638, 9.732, 21.157], [-10.567, 13.661, 21.157], [-4.674, 7.768, 21.157], [0.565, 9.077, 21.157], [-8.602, 11.697, 21.157], [-3.364, 13.006, 21.157], [-13.841, 10.387, 21.157]]}, "structure_relaxed_by_DFT": {"cell_angstrom": [[6.548, 6.548, 0.0], [-13.096, 6.548, 0.0], [0.0, 0.0, 26.657]], "elements": ["C", "C", "C", "C", "C", "C", "C", "C", "C", "C", "C", "C", "Hf", "Hf", "Hf", "Hf", "Hf", "Hf", "Hf", "Hf", "Hf", "Hf", "Hf", "Hf", "C", "C", "C", "C", "C", "C", "C", "C", "C", "C", "C", "C", "Hf", "Hf", "Hf", "Hf", "Hf", "Hf", "Hf", "Hf", "Hf", "Hf", "Hf", "Hf", "C", "C", "C", "C", "C", "C", "C", "C", "C", "C", "C", "C", "Hf", "Hf", "Hf", "Hf", "Hf", "Hf", "Hf", "Hf", "Hf", "Hf", "Hf", "Hf", "C", "C", "C", "C", "C", "C", "C", "C", "C", "C", "C", "C", "Hf", "Hf", "Hf", "Hf", "Hf", "Hf", "Hf", "Hf", "Hf", "Hf", "Hf", "Hf", "Cu", "Cu", "Cu", "Cu", "Cu", "Cu", "Cu", "Cu", "Cu", "Cu", "Cu", "Cu", "Cu", "Cu", "Cu", "Au", "Au", "Au", "Au", "Au", "Cu", "Cu", "Cu", "Cu", "Cu", "Cu", "Cu", "Cu", "Cu", "Cu", "Cu", "Cu", "Cu", "Cu", "Cu", "Au", "Au", "Au", "Au", "Au", "Cu", "Cu", "Cu", "Cu", "Cu", "Cu", "Cu", "Cu", "Cu", "Cu", "Cu", "Cu", "Cu", "Cu", "Cu", "Au", "Au", "Au", "Au", "Au", "Cu", "Cu", "Cu", "Cu", "Cu", "Cu", "Cu", "Cu", "Cu", "Cu", "Cu", "Cu", "Cu", "Cu", "Cu", "Au", "Au", "Au", "Au", "Au"], "positions_angstrom": [[-8.185, 8.185, 5.5], [-4.911, 4.911, 5.5], [-4.911, 8.185, 5.5], [-4.911, 11.459, 5.5], [-1.637, 4.911, 5.5], [-1.637, 8.185, 5.5], [-8.185, 4.911, 5.5], [-11.459, 8.185, 5.5], [1.637, 4.911, 5.5], [1.637, 8.185, 5.5], [-8.185, 11.459, 5.5], [-1.637, 1.636, 5.5], [-9.822, 6.548, 5.581], [-6.548, 3.274, 5.581], [-6.548, 6.548, 5.581], [-6.548, 9.822, 5.581], [-3.274, 3.274, 5.581], [-3.274, 6.548, 5.581], [-3.274, 9.822, 5.581], [0.0, 0.0, 5.581], [0.0, 3.274, 5.581], [0.0, 6.548, 5.581], [3.274, 3.274, 5.581], [3.274, 6.548, 5.581], [-9.822, 6.548, 7.819], [-6.548, 3.274, 7.819], [-6.548, 6.548, 7.819], [-6.548, 9.822, 7.819], [-3.274, 3.274, 7.819], [-3.274, 6.548, 7.819], [-3.274, 9.822, 7.819], [0.0, 0.0, 7.819], [0.0, 3.274, 7.819], [0.0, 6.548, 7.819], [3.274, 3.274, 7.819], [3.274, 6.548, 7.819], [-8.185, 8.185, 7.819], [-4.911, 4.911, 7.819], [-4.911, 8.185, 7.819], [-4.911, 11.459, 7.819], [-1.637, 4.911, 7.819], [-1.637, 8.185, 7.819], [-8.185, 4.911, 7.819], [1.637, 1.637, 7.819], [1.637, 4.911, 7.819], [1.637, 8.185, 7.819], [4.911, 4.911, 7.819], [-1.637, 1.637, 7.819], [-8.185, 8.185, 10.111], [-4.917, 4.913, 10.137], [-4.907, 8.18, 10.13], [-4.911, 11.46, 10.134], [-1.638, 4.908, 10.114], [-1.641, 8.184, 10.142], [-8.18, 4.908, 10.135], [1.634, 1.642, 10.135], [1.64, 4.905, 10.137], [1.635, 8.184, 10.114], [4.907, 4.915, 10.13], [-1.638, 1.632, 10.142], [-9.826, 6.545, 10.108], [-6.552, 3.273, 10.112], [-6.546, 6.542, 10.106], [-6.546, 9.825, 10.104], [-3.274, 3.271, 10.109], [-3.276, 6.548, 10.111], [-3.269, 9.82, 10.117], [-0.002, 0.004, 10.117], [-0.0, 3.269, 10.112], [-0.003, 6.548, 10.109], [3.269, 3.277, 10.106], [3.273, 6.545, 10.111], [-9.822, 6.547, 12.363], [-6.545, 3.257, 12.404], [-6.57, 6.562, 12.447], [-6.538, 9.832, 12.406], [-3.287, 3.268, 12.395], [-3.266, 6.519, 12.446], [-3.276, 9.834, 12.416], [0.012, -0.003, 12.417], [-0.016, 3.277, 12.404], [-0.006, 6.534, 12.396], [3.289, 3.25, 12.447], [3.246, 6.556, 12.445], [-8.187, 8.183, 12.316], [-4.906, 4.898, 12.386], [-4.927, 8.192, 12.368], [-4.908, 11.461, 12.367], [-1.641, 4.911, 12.332], [-1.635, 8.172, 12.406], [-8.182, 4.923, 12.394], [-11.448, 8.187, 12.393], [1.626, 4.916, 12.387], [1.638, 8.18, 12.333], [-8.177, 11.442, 12.368], [-1.649, 1.638, 12.404], [1.192, 11.799, 15.047], [-13.05, 13.059, 14.407], [-9.41, 9.394, 14.452], [-3.296, 10.066, 14.374], [-8.307, 14.482, 15.155], [-6.972, 6.963, 14.454], [-1.886, 8.058, 15.158], [-11.116, 11.014, 15.049], [-6.302, 13.068, 14.375], [-9.856, 16.415, 14.408], [-1.264, 11.312, 15.127], [-2.994, 6.007, 14.439], [-5.062, 15.104, 15.124], [-6.655, 9.713, 14.398], [-10.36, 13.374, 14.44], [-4.614, 7.915, 15.066], [0.356, 9.344, 14.612], [-8.456, 11.749, 15.066], [-3.291, 13.079, 14.581], [-13.574, 10.18, 14.613], [-3.172, 7.257, 17.016], [-10.814, 15.177, 16.465], [-6.933, 11.214, 16.902], [-1.936, 12.683, 16.918], [-12.384, 10.051, 16.965], [-5.158, 9.438, 16.902], [0.23, 10.536, 16.964], [-9.112, 13.196, 17.016], [-10.237, 7.891, 16.917], [-14.29, 12.105, 16.468], [-5.874, 6.726, 16.93], [-0.3, 8.108, 16.913], [-9.642, 10.5, 16.934], [-4.417, 11.958, 16.72], [-8.269, 16.067, 16.912], [-2.537, 9.951, 16.866], [-3.681, 4.68, 16.801], [-6.42, 13.837, 16.866], [-7.716, 8.655, 16.555], [-11.693, 12.691, 16.801], [-6.195, 8.213, 18.94], [-0.957, 9.523, 18.94], [-10.124, 12.142, 18.94], [-4.886, 13.452, 18.94], [-15.363, 10.832, 18.94], [-4.231, 6.249, 18.94], [-12.088, 14.106, 18.94], [-8.16, 10.178, 18.94], [-2.921, 11.487, 18.94], [-6.85, 15.416, 18.94], [-3.576, 8.868, 18.94], [1.663, 10.178, 18.94], [-7.505, 12.797, 18.94], [-8.814, 7.558, 18.94], [-12.743, 11.487, 18.94], [-0.302, 12.142, 18.94], [-1.612, 6.903, 18.94], [-10.779, 9.523, 18.94], [-5.54, 10.832, 18.94], [-9.469, 14.761, 18.94], [1.226, 11.705, 21.086], [-13.18, 13.015, 21.086], [-9.251, 9.086, 21.086], [-4.012, 10.396, 21.086], [-7.941, 14.325, 21.086], [-7.287, 7.122, 21.086], [-2.048, 8.431, 21.086], [-11.215, 11.051, 21.086], [-5.977, 12.36, 21.086], [-9.906, 16.289, 21.086], [-1.393, 11.051, 21.086], [-2.703, 5.812, 21.086], [-5.322, 14.979, 21.086], [-6.632, 9.741, 21.086], [-10.561, 13.67, 21.086], [-4.667, 7.776, 21.086], [0.571, 9.086, 21.086], [-8.596, 11.705, 21.086], [-3.358, 13.015, 21.086], [-13.835, 10.396, 21.086]]}, "run_times": ["search of a film's placings with PET-MAD (176 atoms): 215 s on 16 vCPUs (AMD EPYC).", "r²SCAN+rVV10 relaxation of a slab, 5 runs (80 to 176 atoms): 53 to 1,421 s each on 16 vCPUs (AMD EPYC, Intel Xeon)."]}